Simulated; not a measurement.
{"formula": "Pr2Co3Ge5", "space_group": "Ibam", "property": "orbital make-up of the electronic states", "method": {"name": "r²SCAN, with Löwdin's projections of the states", "program": "our DFT code", "known_error": "In our tests on 61 crystals, our DFT code and VASP agreed within 0.05 eV on a centre and 1 point on a share nine times in ten, but another choice of orbitals often changes a share by 10 to 60% of itself, and typically moves a centre by 0.1 eV, or by 0.3 for an early metal's d and 0.7 for a metal's p."}, "notes": ["Our DFT code projects the states on free atoms' orbitals, made orthogonal by Löwdin's method, and our own script averages over energy, so counts and shares are approximate.", "A shell's centre is the mean energy of the middle 80% of its filled states, over all its element's atoms, and its marks are the means around their 10% and 90% points. Its count includes its share of the bonds, so a formally empty shell has one too.", "Energies are from the Fermi level, and states are counted down to −12 eV, or −17 for Pr 5d, Ge 4s and Ge 4p. A shell may have gaps between its marks, so its centre is a mean and needn't be a level. Weight in a distant band can pull a mark far out, and the centre too.", "Densities of states are of both spins, and are converged to about 5%, except beside narrow peaks and in dips. Those at the Fermi level are averaged over about 0.1 eV, so beside a steep edge they take in its tail.", "The rest of the states lies in shells that aren't named, such as most elements' outer s, or in no orbital, as between the atoms. Most metals' empty p shells aren't projected on, so their neighbours' counts and shares take in part of that weight.", "The d shell of Pr is wide enough to take in part of the neighbours' states, so its weight in the filled states and at the Fermi level can be too high.", "The remaining notes are on the crystal's structure and ground state.", "Pr is calculated as trivalent, with its 4f electrons held in the core, so their moment and levels are left out. Its PAW file is pslibrary's, regenerated with an added f projector that was set by agreement with VASP.", "r²SCAN puts the magnetic metals Cr, Fe and Co too low in energy beside many of their compounds, so one that has been made can seem unstable, most of all where that element is among its competing phases.", "r²SCAN can give a metal moments that are too large, or that the real one lacks, and can choose the wrong order."], "caution": "The crystal's structure or ground state is in some doubt; see the notes after the results.", "structure": {"cell": {"a": 9.758, "b": 11.871, "c": 5.913}, "sites": [["Pr", "8j", 0.2392, 0.3676, 0], ["Co", "4a", 0, 0, 0.25], ["Co", "8j", 0.1079, 0.6355, 0], ["Ge", "4b", 0.5, 0, 0.25], ["Ge", "8g", 0, 0.2376, 0.25], ["Ge", "8j", 0.1558, 0.0997, 0]], "relaxed_in": "r²SCAN", "starting_structure": "a calculated one from the Materials Project"}, "values": {"filled_shells": {"Pr 5d": {"electrons_per_atom": 2.4, "centre_eV": -2.81, "lower_mark_eV": -8.5, "upper_mark_eV": -0.5}, "Co 3d": {"electrons_per_atom": 8.0, "centre_eV": -1.58, "lower_mark_eV": -3.3, "upper_mark_eV": -0.6}, "Ge 4s": {"electrons_per_atom": 1.4, "centre_eV": -8.77, "lower_mark_eV": -11.2, "upper_mark_eV": -4.5}, "Ge 4p": {"electrons_per_atom": 2.8, "centre_eV": -3.26, "lower_mark_eV": -7.0, "upper_mark_eV": -1.0}}, "states_at_the_fermi_level_per_eV_per_atom": 0.52, "mean_states_per_eV_per_atom_in_ranges_from_the_fermi_level": {"−1.5 to 0 eV": 1.17, "−0.3 to 0 eV": 0.58, "0 to 0.3 eV": 0.37, "0 to 1.5 eV": 0.35}, "shares_at_the_fermi_level_percent": {"Co 3d": 49, "Ge 4p": 24, "Pr 5d": 20, "Ge 4s": 3, "the rest": 5}, "states_at_the_fermi_level_per_eV_per_atom_of_its_element": {"Pr 5d": 0.51, "Co 3d": 0.85, "Ge 4s": 0.027, "Ge 4p": 0.25}}, "ground_state": {"method": "r²SCAN", "program": "our DFT code", "energy_above_hull_meV_per_atom": 11, "magnetic_order_without_4f_moments": "ferromagnetic", "kind_of_order_is_decided_in_this_method": false}, "notes_on_the_results": {"notes": ["Within 1.5 eV of the Fermi level the density of states, per eV and atom and averaged over about 0.1 eV, is highest (1.91) at −1.20 eV. It stays above half of that from −2.03 to −0.58 eV, which reaches beyond those 1.5 eV. Within 1.5 eV of the Fermi level it is lowest (0.26) at +0.35 eV.", "The remaining notes are on the crystal's structure and ground state.", "The magnetic order is undecided, since the lowest states are too close to rank with confidence."]}, "run_times": {"this_property": ["Our DFT code, r²SCAN single point with density of states (20 atoms, 7×7×7 k-mesh, 13×13×13 k-mesh for the density of states, spin-polarised): 6.0 min on 16 vCPUs (AMD EPYC)."]}}